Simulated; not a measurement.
{"series": "Core levels after adsorption of CH2 on hydroxylated SiO₂", "what_changes": "its form and face", "about": "These values are gathered from the members' own records, and the series may have further members that aren't given here. A pair of members is compared in the methods that have both. The methods disagree on it if two put it in opposite orders, each by more than any stated margin, and it's otherwise too close to tell if one is within that margin. Signs are counted likewise. A percentage is null where the mean size is within the margin. Agreement between methods doesn't show that they're right.", "quantities": [{"quantity": "C 1s binding energy from the clean face's vacuum level, in eV", "methods_and_checks": ["Plane-wave PAW DFT in VASP 6.6.1, as the difference of total energies with and without a core hole, corrected on a surface for the hole's periodic images. Each functional takes the same structure, which r²SCAN+rVV10 in our DFT code relaxed, mostly from a learned potential's proposal. Each element's binding energies are tied to one measured line, so the functionals' agreement on their size shows little, and it's their changes between members that test them. The runs have a frozen core, and on our test molecules r²SCAN's 2p shifts of Al, Si, P and S were on average 6 to 7% larger than all-electron PySCF's, by up to 0.6 eV, and some metals' were off by as large a share or more. A small shift whose initial- and final-state parts nearly cancel can be off by a larger one. A member with unlike atoms of an element gives the sort that its note names. Unless the quantity names an element, that atom can be of another element from one member to the next, as the one that binds comes first. Outside metals each face has its own zero, its vacuum level, so a change of binding energy between faces includes that of their potentials, and spectra wouldn't show it as it stands. Members can differ in their site and coverage, and their own records have the known errors."], "members": [{"member": "α-quartz SiO₂(0001) with 9.7 geminal silanols per nm²", "note": "1s of C in CH2, bonded to 2 H, and to O and Si of the surface; its sort is unchecked against measurements", "r²SCAN": 291.55, "HSE06": 291.7, "PBEsol": 291.56}, {"member": "α-cristobalite SiO₂(101) with 4.9 single silanols per nm²", "note": "1s of C in CH2, bonded to 2 H, and to O and Si of the surface; its sort is unchecked against measurements", "r²SCAN": 291.32, "HSE06": 291.47, "PBEsol": 291.3}], "agreement": {"margin": 0.1, "all methods": {"on_each_member's_sign": {"agree": 2, "disagree": 0}, "on_each_pair's_order": {"agree": 1, "disagree": 0}}, "HSE06 against r²SCAN": {"on_each_member's_sign": {"agree": 2, "disagree": 0}, "on_each_pair's_order": {"agree": 1, "disagree": 0}, "mean_difference": 0.15, "mean_absolute_difference_as_percent_of_the_mean_size": 0.1, "mean_absolute_difference_in_changes_between_members_as_percent_of_their_mean_size": 0.0}, "PBEsol against r²SCAN": {"on_each_member's_sign": {"agree": 2, "disagree": 0}, "on_each_pair's_order": {"agree": 1, "disagree": 0}, "mean_difference": -0.005, "mean_absolute_difference_as_percent_of_the_mean_size": 0.0, "mean_absolute_difference_in_changes_between_members_as_percent_of_their_mean_size": 13.0}}}, {"quantity": "shift from the substrate's own line, of a surface atom that the species has changed, in eV", "methods_and_checks": ["Plane-wave PAW DFT in VASP 6.6.1, as the difference of total energies with and without a core hole, corrected on a surface for the hole's periodic images. Each functional takes the same structure, which r²SCAN+rVV10 in our DFT code relaxed, mostly from a learned potential's proposal. Each element's binding energies are tied to one measured line, so the functionals' agreement on their size shows little, and it's their changes between members that test them. The runs have a frozen core, and on our test molecules r²SCAN's 2p shifts of Al, Si, P and S were on average 6 to 7% larger than all-electron PySCF's, by up to 0.6 eV, and some metals' were off by as large a share or more. A small shift whose initial- and final-state parts nearly cancel can be off by a larger one. A member with unlike atoms of an element gives the sort that its note names. Unless the quantity names an element, that atom can be of another element from one member to the next, as the one that binds comes first. Outside metals each face has its own zero, its vacuum level, so a change of binding energy between faces includes that of their potentials, and spectra wouldn't show it as it stands. Members can differ in their site and coverage, and their own records have the known errors."], "members": [{"member": "α-quartz SiO₂(0001) with 9.7 geminal silanols per nm²", "note": "1s of surface O bonded to 2 Si, and to C of the species; its sort is unchecked against measurements", "r²SCAN": 2.09, "HSE06": 2.15, "PBEsol": 2.15}, {"member": "α-cristobalite SiO₂(101) with 4.9 single silanols per nm²", "note": "1s of surface O bonded to 2 Si, and to C of the species; its sort is unchecked against measurements", "r²SCAN": 1.95, "HSE06": 2.0, "PBEsol": 2.0}], "agreement": {"margin": 0.1, "all methods": {"on_each_member's_sign": {"agree": 2, "disagree": 0}, "on_each_pair's_order": {"agree": 1, "disagree": 0}}, "HSE06 against r²SCAN": {"on_each_member's_sign": {"agree": 2, "disagree": 0}, "on_each_pair's_order": {"agree": 1, "disagree": 0}, "mean_difference": 0.055, "mean_absolute_difference_as_percent_of_the_mean_size": 2.7, "mean_absolute_difference_in_changes_between_members_as_percent_of_their_mean_size": 7.1}, "PBEsol against r²SCAN": {"on_each_member's_sign": {"agree": 2, "disagree": 0}, "on_each_pair's_order": {"agree": 1, "disagree": 0}, "mean_difference": 0.055, "mean_absolute_difference_as_percent_of_the_mean_size": 2.7, "mean_absolute_difference_in_changes_between_members_as_percent_of_their_mean_size": 7.1}}}]}